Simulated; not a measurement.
{"formula": "Ti2MnRh3", "space_group": "Cmmm", "property": "Bader charges", "method": {"name": "r²SCAN, with Bader's analysis of the density", "program": "our DFT code", "known_error": "In our tests on over 100 crystals, our DFT code's and VASP's mean charges of an element differed by 0.01 e in the median, and by about 0.3 e at most, in perchlorates, where our DFT code's match a calculation with all the electrons."}, "notes": ["Sites are numbered by element in the order of the structure's list, and are given only where an element's atoms differ by 0.05 e or more.", "A Bader charge is not an oxidation state: in a salt it's usually smaller, and in an alloy it also counts how the atoms share the space.", "Our own script averages the atoms' charges, and gives any maximum of the density on a bond between two like atoms of a non-metal or metalloid to those atoms.", "Electrons between the atoms, as in an electride, count as an atom's unless the density has a maximum there.", "The remaining notes are on the crystal's structure and ground state.", "r²SCAN can give a metal moments that are too large, or that the real one lacks, and can choose the wrong order."], "structure": {"cell": {"a": 4.222, "b": 12.599, "c": 3.261}, "sites": [["Ti", "4i", 0, 0.3378, 0], ["Mn", "2a", 0, 0, 0], ["Rh", "2c", 0.5, 0, 0.5], ["Rh", "4j", 0, 0.1701, 0.5]], "relaxed_in": "r²SCAN", "starting_structure": "a calculated one from the Alexandria database"}, "values": {"mean_charges_e": {"Ti": 1.51, "Mn": 0.69, "Rh": -1.23}, "charges_of_unlike_sites_e": {"Rh1": -1.18, "Rh2": -1.26}, "mean_basin_volumes_Å3": {"Ti": 9.3, "Mn": 11.1, "Rh": 19.0}}, "ground_state": {"method": "r²SCAN", "program": "our DFT code", "energy_above_hull_meV_per_atom": 12, "magnetic_order": "ferromagnetic"}, "run_times": {"this_property": ["Our DFT code, r²SCAN single point with Bader charges (6 atoms, 960 k-points, spin-polarised): 79 s on 4 vCPUs (AMD EPYC)."]}}